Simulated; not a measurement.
{"formula": "CrPSe3S", "space_group": "C2/m", "property": "surface energy and band edges", "of": {"face": "(0 0 1)", "termination": "2 Se, with Se at 0.72 Å beneath it as cut"}, "method": {"name": "r²SCAN+rVV10 on a slab, with HSE06 for the band edges that are marked so", "program": "dft", "known_error": "Magnets with a gap are untested, and on ten faces of other crystals ionisation energies were on average 0.8 eV too low in r²SCAN and 0.4 eV off in HSE06, and up to 1.7 and 1.1 too low."}, "notes": ["The slab was started in the crystal's magnetic order, and no other was tried at the face.", "Layers, chains or molecules can stay where the learned potential left them, with forces under the limit, so the outer atoms' moves are unsure.", "The moments are sizes, for each element's outermost atoms, however deep those lie. Each is within a sphere whose radius is about 0.4 of its atom's shortest bond, so a change in that bond at the face changes the value by that alone.", "The cut breaks no bond between nearest neighbours.", "The slab's atoms weren't shaken in DFT, so any distortion that orders the orbitals at the face may have been missed. In our tests with a U on six faces whose ions have a choice of orbitals, shaking lowered two surface energies, by 12 and 23%.", "The slab is bare and stoichiometric. A learned potential (PET-OMat) chose its cut and starting positions, from which r²SCAN+rVV10 relaxed it, with its middle held. A reconstruction may have been missed.", "The remaining notes are on the crystal's structure and ground state.", "Without a U, the gap in r²SCAN+rVV10 of a compound with moments on an open d shell can be several times too narrow.", "r²SCAN+rVV10 can choose the wrong magnetic order, or give one to a crystal that really has none."], "values": {"surface_energy_J_per_m2": 0.15, "cleavage_energy_meV_per_A2": 18.1, "ionisation_energy_eV": 5.65, "electron_affinity_eV": 5.02, "ionisation_energy_hse06_eV": 6.03, "electron_affinity_hse06_eV": 4.75, "gap_at_face_eV": 0.64, "tensile_surface_stress_averaged_over_directions_N_per_m": 0.1, "outer_atoms_move_out_from_slab_middle_A": {"Se": 0.02}, "moment_within_spheres_of_topmost_atoms_μB": {"Cr": 2.79}, "their_moment_within_spheres_in_the_crystal_μB": {"Cr": 2.79}}, "structure": {"cell": {"a": 11.434, "b": 7.463, "c": 6.455, "beta": 90.91}, "sites": [["Cr", "4g", 0, 0.2415, 0], ["P", "4i", 0.2004, 0, 0.8383], ["Se", "4i", 0.3976, 0, 0.8061], ["Se", "8j", 0.1334, 0.2438, 0.6947], ["S", "4i", 0.1249, 0, 0.1314]], "relaxed_in": "r²SCAN+rVV10", "starting_structure": "a calculated one from the Open Quantum Materials Database", "slab": {"atoms": 48, "thickness_A": 25.8, "surface_cell": {"a": 6.83, "b": 6.83, "gamma": 113.7}}}, "ground_state": {"method": "r²SCAN+rVV10", "program": "dft", "energy_above_hull_meV_per_atom": 12, "magnetic_order": "antiferromagnetic"}, "run_times": {"this_property": ["The learned potential PET-OMat, first guess at the structure, which DFT may not use (24 atoms): 7 s on 4 vCPUs (Intel Xeon).", "The learned potential PET-OMat, screening and relaxations of candidate slabs, 4 runs: from 58 s (at most 96 atoms, 1 face) to 4.9 min (at most 96 atoms, 13 faces) on 16 vCPUs, summing to 11 min.", "r²SCAN+rVV10 relaxation in a fixed cell, 6 runs (spin-polarised, cell with vacuum): from 60 s (24 atoms, 16 k-points, 5 steps) to 4.8 min (120 atoms, 8 k-points, 5 steps) on 16 vCPUs (Intel Xeon), summing to 17 min.", "r²SCAN+rVV10 single point, 12 runs (spin-polarised): from 11 s (24 atoms, 9 k-points, cell with vacuum) to 8.8 min (120 atoms, 10 k-points, cell with vacuum) on 16 vCPUs (Intel Xeon), summing to 27 min.", "r²SCAN+rVV10 single point with band energies, 5 runs (spin-polarised): from 18 s (24 atoms, 18 k-points, bands at 1 k-point) to 15 min (120 atoms, 10 k-points, bands at 17 k-points, cell with vacuum) on 16 vCPUs (Intel Xeon), summing to 28 min.", "HSE06 single point (24 atoms, 18 k-points, spin-polarised): 43 s on 16 vCPUs (AMD EPYC).", "HSE06 single point, 3 runs (spin-polarised, cell with vacuum): from 87 s (24 atoms, 9 k-points) to 16 min (72 atoms, 3 k-points) on 16 vCPUs (Intel Xeon), summing to 32 min.", "Together these used 31 vCPU-hours.", "These runs were for 3 cuts of its faces together."]}}